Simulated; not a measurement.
{"reaction": "[MoO(OH)₃(H₂O)] + H₂O + e⁻ ⇌ [Mo(OH)₅(H₂O)]⁻", "what": "Reduction of Mo(V) with only water's ligands, at a net charge of 0, to Mo(IV), with no proton", "about": "An equilibrium in water at 25 °C and infinite dilution, of the sort that decides what wet etches, cleans and polishes dissolve and keep in solution. A complex here has one central atom, and is given in its lowest form found, with whatever number of bound waters that has. Ions and ligands are crossed to fill series, so many of these species would really precipitate, polymerise or react further, or form too slowly to be seen, and none of that is considered.", "series": ["Reduction of M(V) with only water's ligands, at a net charge of 0, to M(IV), with no proton", "Reduction of Mo(V) with only water's ligands, at a net charge of q, to Mo(IV), with no proton"], "method": {"solvent": "There are two models of the water, both inside a continuum. The fuller one gives each solute 12 explicit outer waters, beyond any that are bound to its centre. The other has no outer waters. The continuum has no hydrogen bonds, and hydrates small or highly charged ions too weakly, so without outer waters a reaction that neutralises charge is often too favourable by many powers of ten.", "structures": "The learned potential OrbMol-v2, with a cheap continuum and corrections from DFT, searched the number of bound waters, the donors, the protons' places, the shape and the conformation. The lowest forms were then relaxed in B3LYP-D4 by PySCF, in C-PCM water with SMD's radii, with def2-SVP on H to F, def2-TZVP on heavier atoms (less the main groups' f functions), and diffuse functions on N, chalcogens and halogens. They were ranked by their free energy in ωB97M-V, the main method, less 8 kJ/mol for each bound water, which is our estimate of its gain from outer waters. The lowest was given outer waters, as were any close second and any likely form with one or two more bound waters, which may last only among outer ones. The lowest of those was then taken, by that method and the potential's vibrations, or by DFT's own where those were in doubt. It's used in every method. The model with no outer waters uses the form from which that cluster was begun, which needn't be its own lowest. Except under its clusters, a species is described below as it is with no outer waters.", "outer_waters": "The learned potential searched about 250 arrangements of the outer waters on that form, and B3LYP-D4 relaxed the whole of the likeliest cluster in which the solute keeps its protons and ligands. Its vibrations are from one-sided differences of DFT's forces, less the potential's estimate of their anharmonic error. A solute X has the chemical potential of X(H₂O)₁₂, less that of (H₂O)₁₂ at a twelfth of the liquid's concentration. One minimum so stands for the liquid's many arrangements. Bound waters may come off as it relaxes, which leaves more than 12 outer ones, and those further ones are subtracted at water's own chemical potential. The solute's conformation isn't searched again among the waters, so it may keep an inner hydrogen bond that they would really open. A free ligand, or an ion with only water's ligands, usually has the mean of two or three independent searches. Any CCSD(T) value with outer waters is ωB97M-V's, plus what CCSD(T) changes in the reaction without them, in which each proton is for this counted as H₃O⁺ less H₂O. There is none if a species has another form among the waters.", "free_energies": "All methods share the terms for nuclear motion: a rigid rotor with B3LYP-D4's unscaled harmonic vibrations, from differences of its forces, with Grimme's free-rotor entropy for modes under about 100 cm⁻¹. Small imaginary wavenumbers, which waters' nearly free turns often give, count as real. The terms include the spin's multiplicity and the symmetry number, which for a complex and its clusters is that of its donors on the nearest ideal polyhedron, halved if it's chiral and its ligand isn't. A linear complex has the whole molecule's, if that is larger. Other forms, conformers and orbital degeneracy aren't counted. Solutes are at 1 mol/L, and water is the pure liquid.", "stand_ins": "So it searched again, with a closed-shell element standing in for the centre, for the outer waters of [MoO(OH)₃(H₂O)], and for the forms and outer waters of [Mo(OH)₅(H₂O)]⁻. DFT relaxed both results with the real element, and the second was taken if it was clearly lower or a new form.", "energies": "Final energies are single points by PySCF, in the def2-TZVPD basis with density fitting, in SMD's continuum of water at 25 °C, with SMD18's radii for Br and I and at least 2 Å for each metal. Elements past Kr have def2's scalar-relativistic core potentials, and there is no other relativity, no spin–orbit coupling and no counterpoise correction. The second continuum is C-PCM, with 1.2 times the van der Waals radii (1.32 Å for H, and at least 2.4 Å for metals) and no surface tensions. The values in a vacuum are on the same structures. There most ions with two or more negative charges don't bind their last electrons, which only the basis holds in. Open shells are unrestricted. Several fillings of the centre's open shell were tried where its levels lie close.", "water": "With outer waters, a water molecule's chemical potential is the step from (H₂O)₁₂ to (H₂O)₁₃, by the means of about 16 searches of each. Without them, it's that of one molecule in the continuum, at 55.34 mol/L.", "protons": "With outer waters, the proton's chemical potential is calculated, as the step from (H₂O)₁₂ to H⁺(H₂O)₁₂. Without them it isn't calculated: its hydration free energy is −1112.5 kJ/mol, which Tissandier and colleagues derived from measurements (as given by Kelly, Cramer and Truhlar, J. Phys. Chem. B 111, 408).", "electrons": "The electron is at the standard hydrogen electrode, with H₂ gas at 1 bar calculated in the same method.", "properties": "Charges, spins and Wiberg's bond orders are of ωB97M-V's orbitals in SMD, in intrinsic atomic orbitals that are built on the free atoms' Hartree–Fock orbitals. The frontier levels are that calculation's too, where the lowest empty one is often a diffuse state, and the dipole is about the centre of mass.", "tests": "Of 464 species that were searched again with twice the starts, 13 came out over 14 kJ/mol lower with outer waters, which is 2.5 powers of ten in a constant, and 13 as much higher. The largest fall was 25 kJ/mol. Of 925 searches of outer waters on ions that had several, 1 ended over 25 kJ/mol above their middle one, or the lower of two. Such a stray is left out, but wouldn't be noticed in a complex with a ligand, which nearly always has only one. In 189 reactions with no outer waters, ωB97M-V/def2-QZVPPD was 2.9 kJ/mol from the main method on average (4.2% of their free energies' mean size). In 189 reactions with no outer waters, ωB97M-V by Psi4 was 0.9 kJ/mol from the main method on average (1.3% of their free energies' mean size).", "runs": "The runs below include those on rival forms, whose warnings needn't apply to the forms that are used."}, "results": [{"model": "with 12 outer waters", "equation": "[MoO(OH)₃(H₂O)] + H₂O + e⁻ ⇌ [Mo(OH)₅(H₂O)]⁻", "known_error": "Against 76 potentials that were measured, or follow from measured constants, ωB97M-V's values with 12 outer waters were 0.20 V off on average (34% of their mean size), with a mean error of +0.12. The other methods' average misses were: PBE0-D3(BJ) 0.19, r²SCAN-D4 0.31, CCSD(T) 0.08 (on 12). Between like-charged cases that differ only in the ion or the ligand, the 104 changes were off by 35% of their measured mean size, and 96% of the 83 of 0.2 V or more had the right sign. Within one oxidation state, the 46 changes were off by 14% of their measured mean size, and 100% of the 35 of 0.2 V or more had the right sign. The check of ωB97M-V, whose marks were 0.3 V, 50% and 85%, was passed. For the 5 with this case's charges, the mean error was +0.05, with a standard deviation of 0.33. For the 47 with only water's ligands, the mean error was +0.14, with a standard deviation of 0.27. Too few have this ion to give an error for those.", "scatter": "Independent searches of one solute's outer waters scatter by about 6 kJ/mol, which here is a standard deviation of about 0.06 in the value.", "standard potential against the hydrogen electrode, in V": {"ωB97M-V": -0.64, "PBE0-D3(BJ)": -0.78, "r²SCAN-D4": -0.93}, "agreement": "The 3 methods agree in sign, and span 0.29, or 45% of ωB97M-V's value. They share the structures and the model of the water, whose errors aren't in that spread."}, {"model": "with no outer waters", "equation": "[MoO(OH)₃(H₂O)] + H₂O + e⁻ ⇌ [Mo(OH)₅(H₂O)]⁻", "known_error": "Against 76 potentials that were measured, or follow from measured constants, ωB97M-V's values with no outer waters were 0.47 V off on average (83% of their mean size), with a mean error of +0.43. The other methods' average misses were: PBE0-D3(BJ) 0.36, r²SCAN-D4 0.27, LC-ωPBE-D3(BJ) 0.44, CCSD(T) 0.29 (on 12). Between like-charged cases that differ only in the ion or the ligand, the 104 changes were off by 29% of their measured mean size, and 99% of the 83 of 0.2 V or more had the right sign. Within one oxidation state, the 46 changes were off by 18% of their measured mean size, and 100% of the 35 of 0.2 V or more had the right sign. The check of ωB97M-V, whose marks were 0.3 V, 50% and 85%, was missed. For the 5 with this case's charges, the mean error was +0.32, with a standard deviation of 0.23. For the 47 with only water's ligands, the mean error was +0.43, with a standard deviation of 0.37. Too few have this ion to give an error for those.", "standard potential against the hydrogen electrode, in V": {"ωB97M-V": -0.87, "PBE0-D3(BJ)": -1.19, "r²SCAN-D4": -1.32, "LC-ωPBE-D3(BJ)": -1.02}, "agreement": "The 4 methods agree in sign, and span 0.45, or 52% of ωB97M-V's value. They share the structures and the model of the water, whose errors aren't in that spread.", "in_another_continuum": {"ωB97M-V in C-PCM": -0.9}}], "free_energy's_parts_kJ_per_mol, with H₂ as the reductant": {"ωB97M-V energy in a vacuum": 1401.0, "ωB97M-V SMD solvation": -208.6, "the protons' cited hydration": -1112.5, "B3LYP-D4 nuclear motion, with spin and symmetry": 3.7, "total with no outer waters": 83.5, "ωB97M-V change to the model with outer waters": -21.7, "total with 12 outer waters": 61.8}, "species": [{"species": "[MoO(OH)₃(H₂O)]", "spin": "doublet", "spins_tried": ["doublet"], "ωB97M-V_⟨S²⟩": 0.755, "coordination_number": 5, "shape": "distorted trigonal bipyramidal", "opposite_each_other": ["H₂O and OH"], "bonds_to_the_centre": [{"donor": "O", "B3LYP-D4_lengths_Å": [1.694], "ωB97M-V_bond_orders": [1.79]}, {"donor": "OH", "B3LYP-D4_lengths_Å": [1.934, 1.94, 1.941], "ωB97M-V_bond_orders": [0.76, 0.72, 0.72]}, {"donor": "H₂O", "B3LYP-D4_lengths_Å": [2.186], "ωB97M-V_bond_orders": [0.29]}], "ωB97M-V_charges_e": {"Mo": 1.84, "OH, on average": -0.47, "O": -0.63, "H₂O": 0.2}, "ωB97M-V_spin_on_the_centre": 0.99, "most_positive_proton": {"on": "O", "ωB97M-V_charge_e": 0.447, "B3LYP-D4_bond_length_Å": 0.973}, "ωB97M-V_levels_eV": {"highest filled": -9.042, "lowest empty": 0.038}, "ωB97M-V_dipole_D": 5.9, "ωB97M-V_SMD_solvation_energy_kJ_per_mol": -112.2, "B3LYP-D4_zero_point_energy_kJ_per_mol": 178.0, "symmetry_number": 1, "searched": {"relaxations by the learned potential": 264, "constitutions ranked by DFT": 15, "forms that DFT began to relax": 6}, "other_forms": [{"form": "[MoO(OH)₃(H₂O)₂]", "spin": "doublet", "shape": "octahedral", "donors": {"O": 1, "OH": 3, "H₂O": 2}, "free_energy_above_it_with_no_outer_waters_kJ_per_mol": {"ωB97M-V": 12.3, "PBE0-D3(BJ)": 17.5, "r²SCAN-D4": 11.6, "LC-ωPBE-D3(BJ)": 15.5}}], "B3LYP-D4_harmonic_wavenumbers_cm⁻¹": "106 149 184 191 227 240 262 288 321 332 353 395 422 575 595 630 656 755 767 965 989 1573 3720 3752 3754 3760 3795", "B3LYP-D4_atoms_Å": "Mo 0.000 0.000 0.000; O -1.922 -0.132 0.171; O 0.123 -1.294 1.441; O -0.082 1.937 0.074; O 0.338 -0.626 -1.537; O 2.058 0.403 0.615; H -0.724 -1.668 1.739; H -2.445 0.586 -0.224; H -0.958 2.357 0.077; H 2.315 1.331 0.759; H 2.416 -0.110 1.361", "forms_compared_with_outer_waters": {"about": "Each is from its own search, and as DFT left it. Their free energies are by ωB97M-V and the learned potential's vibrations, and are unsure by about 10 kJ/mol. ", "forms": [{"form": "[MoO(OH)₃(H₂O)]", "spin": "doublet", "shape": "trigonal bipyramidal", "donors": {"OH": 3, "O": 1, "H₂O": 1}, "free_energy_kJ_per_mol": 0}, {"form": "[MoO(OH)₃(H₂O)₂]", "spin": "doublet", "shape": "octahedral", "donors": {"O": 1, "OH": 3, "H₂O": 2}, "free_energy_kJ_per_mol": 7}]}, "its_clusters_with_outer_waters": [{"hydrogen_bonds_given_to_the_outer_waters": 5, "hydrogen_bonds_taken_from_them": 6, "ωB97M-V_charge_on_them_e": 0.0, "B3LYP-D4_bonds_to_the_centre_Å": {"O": [1.686], "OH": [1.956, 1.964, 1.967], "H₂O": [2.107]}, "ωB97M-V_chemical_potential_less_that_with_no_outer_waters_kJ_per_mol": -11.5}, {"hydrogen_bonds_given_to_the_outer_waters": 5, "hydrogen_bonds_taken_from_them": 5, "ωB97M-V_charge_on_them_e": 0.06, "B3LYP-D4_bonds_to_the_centre_Å": {"O": [1.688], "OH": [1.952, 1.966, 1.971], "H₂O": [2.087]}, "ωB97M-V_chemical_potential_less_that_with_no_outer_waters_kJ_per_mol": -6.6}], "the_first_cluster's_B3LYP-D4_atoms_Å": "Mo 0.000 0.000 0.000; O -1.940 0.125 0.297; O 0.073 -0.985 1.689; O -0.040 1.904 -0.479; O 0.173 -1.000 -1.346; O 2.000 0.444 0.492; H -0.733 -1.462 2.017; H -2.374 0.890 -0.140; H -0.933 2.273 -0.672; H 2.330 1.388 0.661; H 2.415 -0.150 1.182; O 2.703 0.555 4.497; H 3.279 1.301 4.273; H 1.790 0.852 4.253; O -2.689 3.530 1.994; H -2.784 2.631 2.409; H -3.325 4.107 2.441; O 2.664 -1.266 2.427; H 1.687 -1.392 2.341; H 2.768 -0.669 3.210; O 0.124 3.301 1.957; H -0.813 3.573 2.063; H 0.129 2.845 1.085; O -2.675 2.665 -0.596; H -3.235 3.116 -1.245; H -2.813 3.116 0.272; O 0.155 1.078 3.615; H 0.198 1.885 3.044; H 0.187 0.331 2.975; O -3.396 -2.147 0.314; H -4.337 -1.924 0.375; H -2.926 -1.278 0.229; O 1.922 3.428 -1.560; H 1.153 2.882 -1.253; H 1.558 4.311 -1.726; O -2.045 -2.401 2.689; H -2.641 -2.394 1.900; H -2.476 -1.811 3.326; O -2.642 0.960 2.883; H -1.775 0.979 3.339; H -2.422 0.579 2.002; O 2.911 2.855 0.917; H 2.669 3.234 0.036; H 2.281 3.263 1.535; O 4.038 -3.649 2.675; H 3.530 -2.806 2.613; H 3.695 -4.084 3.470"}, {"species": "[Mo(OH)₅(H₂O)]⁻", "spin": "triplet", "spins_tried": ["triplet", "singlet"], "ωB97M-V_⟨S²⟩": 2.009, "coordination_number": 6, "shape": "distorted octahedral", "opposite_each_other": ["H₂O and OH", "OH and OH", "OH and OH"], "bonds_to_the_centre": [{"donor": "OH", "B3LYP-D4_lengths_Å": [1.937, 1.978, 1.981, 2.072, 2.077], "ωB97M-V_bond_orders": [0.8, 0.7, 0.69, 0.53, 0.52]}, {"donor": "H₂O", "B3LYP-D4_lengths_Å": [2.343], "ωB97M-V_bond_orders": [0.21]}], "ωB97M-V_charges_e": {"Mo": 1.68, "OH, on average": -0.56, "H₂O": 0.12}, "ωB97M-V_spin_on_the_centre": 1.85, "most_positive_proton": {"on": "O", "ωB97M-V_charge_e": 0.427, "B3LYP-D4_bond_length_Å": 0.971}, "ωB97M-V_levels_eV": {"highest filled": -7.545, "lowest empty": 0.744}, "ωB97M-V_dipole_D": 8.46, "ωB97M-V_SMD_solvation_energy_kJ_per_mol": -351.6, "B3LYP-D4_zero_point_energy_kJ_per_mol": 231.7, "symmetry_number": 4, "searched": {"relaxations by the learned potential": 1177, "constitutions ranked by DFT": 54, "forms that DFT began to relax": 36}, "other_forms": [{"form": "[Mo(OH)₅]⁻", "spin": "triplet", "shape": "trigonal bipyramidal", "donors": {"OH": 5}, "free_energy_above_it_with_no_outer_waters_kJ_per_mol": {"ωB97M-V": -12.1, "PBE0-D3(BJ)": -18.9, "r²SCAN-D4": -12.2, "LC-ωPBE-D3(BJ)": -15.7}}, {"form": "[MoO(OH)₃(H₂O)]⁻", "spin": "singlet", "shape": "trigonal bipyramidal", "donors": {"H₂O": 1, "OH": 3, "O": 1}, "free_energy_above_it_with_no_outer_waters_kJ_per_mol": {"ωB97M-V": 4.9, "PBE0-D3(BJ)": 14.5, "r²SCAN-D4": 30.6, "LC-ωPBE-D3(BJ)": 22.4}}], "B3LYP-D4_harmonic_wavenumbers_cm⁻¹": "97 125 135 154 158 164 190 201 211 213 224 226 254 351 402 427 445 447 472 517 550 566 607 680 690 739 747 769 1553 3742 3744 3757 3758 3794 3798 3826", "B3LYP-D4_atoms_Å": "Mo 0.000 0.000 0.000; O -2.049 -0.206 0.227; O 2.050 0.256 -0.208; O 0.073 0.282 1.915; O -0.301 -0.376 -2.293; O 0.304 -1.951 -0.164; O -0.184 1.834 -0.720; H -0.512 -2.457 -0.306; H 0.667 2.266 -0.896; H 0.974 0.431 2.248; H 0.246 -1.097 -2.645; H -2.515 -0.335 -0.611; H 2.541 -0.574 -0.111; H -0.087 0.407 -2.827", "forms_compared_with_outer_waters": {"about": "Each is from its own search, and as DFT left it. Their free energies are by ωB97M-V and the learned potential's vibrations, and are unsure by about 10 kJ/mol. ", "forms": [{"form": "[Mo(OH)₅(H₂O)]⁻", "spin": "triplet", "shape": "octahedral", "donors": {"OH": 5, "H₂O": 1}, "free_energy_kJ_per_mol": 0}, {"form": "[Mo(OH)₅]⁻", "spin": "triplet", "shape": "trigonal bipyramidal", "donors": {"OH": 5}, "free_energy_kJ_per_mol": 11}]}, "its_clusters_with_outer_waters": [{"hydrogen_bonds_given_to_the_outer_waters": 6, "hydrogen_bonds_taken_from_them": 7, "ωB97M-V_charge_on_them_e": -0.31, "B3LYP-D4_bonds_to_the_centre_Å": {"OH": [1.937, 1.973, 2.006, 2.079, 2.107], "H₂O": [2.242]}, "ωB97M-V_chemical_potential_less_that_with_no_outer_waters_kJ_per_mol": -27.1}, {"hydrogen_bonds_given_to_the_outer_waters": 5, "hydrogen_bonds_taken_from_them": 7, "ωB97M-V_charge_on_them_e": -0.35, "B3LYP-D4_bonds_to_the_centre_Å": {"OH": [1.942, 1.985, 1.997, 2.064, 2.106], "H₂O": [2.241]}, "ωB97M-V_chemical_potential_less_that_with_no_outer_waters_kJ_per_mol": -30.5}], "the_first_cluster's_B3LYP-D4_atoms_Å": "Mo 0.000 0.000 0.000; O -1.798 -0.006 1.044; O 1.816 0.003 -1.068; O 0.884 0.654 1.595; O -1.088 -0.816 -1.782; O 0.231 -1.963 0.347; O -0.541 1.678 -0.886; H -0.552 -2.372 0.773; H 0.077 2.001 -1.573; H 1.865 0.647 1.541; H -1.073 -1.777 -2.021; H -2.499 0.458 0.560; H 2.588 0.035 -0.475; H -1.059 -0.307 -2.636; O -0.982 0.494 -4.123; H -1.745 0.262 -4.674; H -0.203 0.066 -4.565; O 1.689 2.094 -2.700; H 1.853 1.314 -2.092; H 2.268 2.796 -2.369; O 3.293 -4.671 0.330; H 4.161 -4.535 -0.080; H 2.638 -4.382 -0.355; O 1.362 -3.689 -1.359; H 0.961 -3.060 -0.693; H 1.829 -3.082 -1.982; O 1.231 -0.698 -5.169; H 1.009 -1.452 -5.736; H 1.682 -1.093 -4.378; O 2.441 -2.475 1.858; H 1.630 -2.297 1.314; H 2.843 -3.265 1.433; O -1.117 -3.449 -2.509; H -0.214 -3.698 -2.193; H -1.076 -3.521 -3.475; O -2.259 -2.526 1.632; H -2.899 -2.888 1.001; H -2.209 -1.542 1.420; O -3.202 1.830 -1.268; H -3.418 1.052 -1.802; H -2.212 1.806 -1.186; O 3.592 -0.085 1.249; H 3.306 -0.993 1.527; H 4.363 0.136 1.792; O 2.422 -1.693 -2.933; H 3.386 -1.678 -3.020; H 2.203 -1.019 -2.201; O 0.783 -1.040 3.798; H 1.368 -1.723 3.424; H 0.721 -0.387 3.063"}], "run_times": ["a search by a learned potential (OrbMol-v2, with a cheap continuum), with single points by B3LYP-D4 in C-PCM water in PySCF, 4 runs (3 to 14 atoms): 18 to 251 s each on 8 vCPUs (AMD EPYC).", "relaxation of the likeliest forms by B3LYP-D4 in C-PCM water, in PySCF, 9 runs (11 to 14 atoms): 56 to 594 s each on 8 vCPUs (AMD EPYC, Intel Xeon).", "a search by a learned potential (OrbMol-v2, with a cheap continuum), with single points and forces by B3LYP-D4 in C-PCM water in PySCF, 4 runs (14 atoms): 153 to 305 s each on 8 vCPUs (AMD EPYC).", "relaxation of the likeliest forms by B3LYP-D4 in C-PCM water, in PySCF, 2 runs (3 to 11 atoms): 17 to 766 s each on 4 vCPUs (AMD EPYC).", "vibrations by B3LYP-D4 in C-PCM water, in PySCF, 6 runs (2 to 11 atoms): 5 to 375 s each on 4 vCPUs (AMD EPYC, Intel Xeon).", "def2-TZVPD single points in PySCF, in four functionals in SMD water, and in ωB97M-V also in C-PCM and a vacuum, 19 runs (2 to 14 atoms): 5 to 518 s each on 4 vCPUs (AMD EPYC, Intel Xeon).", "vibrations by B3LYP-D4 in C-PCM water, in PySCF, 2 runs (14 atoms): 214 to 239 s each on 16 vCPUs (AMD EPYC).", "a search of outer waters by a learned potential (OrbMol-v2, with a cheap continuum), 8 runs (47 to 50 atoms): 547 to 1,144 s each on 32 vCPUs (AMD EPYC, Intel Xeon).", "relaxation with outer waters by B3LYP-D4 in C-PCM water, in PySCF, 16 runs (47 to 50 atoms): 911 to 1,829 s each on 16 vCPUs (AMD EPYC, Intel Xeon).", "a search of outer waters by a learned potential (OrbMol-v2, with a cheap continuum), with a closed-shell stand-in for the centre, 8 runs (47 to 50 atoms): 567 to 1,599 s each on 32 vCPUs (AMD EPYC, Intel Xeon).", "def2-TZVPD single points in PySCF, in three functionals in SMD water, 8 runs (47 to 50 atoms): 884 to 1,502 s each on 16 vCPUs (AMD EPYC, Intel Xeon).", "vibrations with outer waters by B3LYP-D4 in C-PCM water, in PySCF, 10 runs (47 to 50 atoms): 1,311 to 1,770 s each on 32 vCPUs (AMD EPYC, Intel Xeon).", "a search by a learned potential (OrbMol-v2, with a cheap continuum and a closed-shell stand-in for the centre), with single points and forces by B3LYP-D4 in C-PCM water in PySCF, 4 runs (11 to 14 atoms): 77 to 200 s each on 8 vCPUs (AMD EPYC, Intel Xeon).", "relaxation by B3LYP-D4 in C-PCM water, in PySCF (2 atoms): 17 s on 4 vCPUs (AMD EPYC)."]}